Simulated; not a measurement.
{"formula": "Bi2InCrO6", "space_group": "P2_1/c", "property": "refractive index and optical absorption", "method": {"name": "r²SCAN+U by independent particles, moved to HSE06's gap, without excitons, local fields, phonons or spin–orbit coupling", "program": "dft", "known_error": "We have no test on magnets, and in our tests on 54 other crystals with direct gaps over 1.2 eV, it missed the refractive index measured below the gap by 3% on average."}, "notes": ["In a magnet one shift for all transitions is crude, and those within an ion's own shell, which colour many such crystals, are missing. If p, d or f levels of Bi form a band edge, spin–orbit coupling mixes them, which can brighten a weak or forbidden transition, though not one that parity forbids, and can shrink the spread between polarisations.", "The onsets share the error of HSE06's gap. In our tests on 44 magnetic insulators of 3d metals, HSE06 missed the measured gap, mostly an edge of absorption, by 0.7 eV on average, and was usually too wide.", "The remaining notes are on the crystal's structure and ground state.", "In our tests on oxides, the gap in r²SCAN with a U missed measured ones by 0.5 eV on average, and was about as often too wide as too narrow.", "With spin–orbit coupling a gap in r²SCAN+U is usually too narrow, so it needn't be nearer the real one than the gap without.", "r²SCAN+U can choose the wrong magnetic order, or give one to a crystal that really has none."], "caution": "Some of these results are doubtful; see the notes after them.", "values": {"refractive_index_at_long_wavelengths": 2.41, "electronic_permittivity": 5.79, "refractive_index_at_589_nm": 2.51, "refractive_index_at_589_nm_by_polarisation": {"along b": 2.49, "at 45° from c": 2.51, "at 10° from a": 2.52}, "birefringence_at_long_wavelengths": 0.032, "birefringence_at_589_nm": 0.034, "abbe_number": 18, "onset_of_direct_absorption_at_1_per_μm_eV": 3.32, "onset_above_band_gap_eV": 0.51, "onset_of_direct_absorption_at_10_per_μm_eV": 4.19, "direct_absorption_at_589_nm_per_μm": 0, "efficiency_of_an_ideal_solar_cell_0.5_μm_thick_by_direct_absorption_percent": 2.5}, "structure": {"cell": {"a": 5.473, "b": 5.841, "c": 9.632, "beta": 124.46}, "sites": [["Bi", "4e", 0.2348, 0.0469, 0.7448], ["In", "2a", 0, 0, 0], ["Cr", "2d", 0.5, 0, 0.5], ["O", "4e", 0.1452, 0.1785, 0.4554], ["O", "4e", 0.2692, 0.7047, 0.4443], ["O", "4e", 0.3722, 0.0371, 0.2605]], "relaxed_in": "r²SCAN+U (U = 1 eV on Cr)", "starting_structure": "a calculated one from the Alexandria database"}, "ground_state": {"method": "r²SCAN+U", "program": "dft", "energy_above_hull_meV_per_atom": 45, "magnetic_order": "ferromagnetic", "kind_of_order_is_decided_in_this_method": false}, "notes_on_the_results": {"notes": ["Every transition is moved up by 0.92 eV, which makes the least direct gap 2.81 eV, as in HSE06. That is also its band gap.", "The transition across r²SCAN+U's least direct gap, at Γ, is forbidden or nearly so: its Kane energy 2|p|²/m is under 0.01 eV. The first transition at that point whose mean Kane energy is 1 eV or more lies 1.14 eV higher.", "Direct absorption that is under 1 per μm, but can still matter in a thick piece, begins at the least direct gap of 2.81 eV.", "Some polarisation reaches 1 per μm at 3.18 eV, and at 3.39 eV all of them do, a spread of 0.21 eV. The first polarisation lies at 13° from c and the last along b, 90° apart.", "Up to 10 eV, the mean ε₂, smoothed, has a peak of 9.3 at 6.9 eV.", "Sunlight (AM1.5G) offers 3.0 mA/cm² above the band gap of 2.81 eV, of which a film 500 nm thick on a mirror, with no reflection at its front, absorbs 1.1. With only the radiative loss of a perfect absorber with that gap, a film's efficiency would be 2.5%.", "Spin–orbit coupling, which is left out, narrows the band gap by an estimated 0.20 eV, and may move the onsets by as much. The Abbe number would be lower, with the edge so near to blue light.", "The remaining notes are on the crystal's structure and ground state.", "The magnetic order is undecided, since the lowest states are too close to rank with confidence.", "The gap depends on the order: in r²SCAN+U and on the same k-points, another state, with opposed spins and no net moment, has a gap that is 0.30 eV wider."]}, "run_times": {"this_property": ["HSE06 single point with band energies (20 atoms, 36 k-points, bands at 8 k-points, spin-polarised): 67 s on 16 vCPUs (AMD EPYC).", "r²SCAN+U single point with independent-particle optics, 2 runs (20 atoms, 160 k-points, spin-polarised): 42 s (1 k-point for the optics, 38 empty bands) and 16 min (67 empty bands) on 16 vCPUs (AMD EPYC).", "Together these used 4.7 vCPU-hours."]}}